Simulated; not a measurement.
{"formula": "ZnCoPuO6", "space_group": "P-31c", "property": "Bader charges", "method": {"name": "r²SCAN+U (U = 2.3 eV on Co and 1 eV on Pu), with Bader's analysis of the density", "program": "our DFT code", "known_error": "In our tests on over 100 crystals, our DFT code's and VASP's mean charges of an element differed by 0.01 e in the median, and by about 0.3 e at most, in perchlorates, where our DFT code's match a calculation with all the electrons."}, "notes": ["A Bader charge is not an oxidation state: in a salt it's usually smaller, and in an alloy it also counts how the atoms share the space.", "Our own script averages the atoms' charges, and gives any maximum of the density on a bond between two like atoms of a non-metal or metalloid to those atoms.", "The values leave out spin–orbit coupling.", "The remaining notes are on the crystal's structure and ground state.", "With spin–orbit coupling a gap in r²SCAN+U is usually too narrow, so it needn't be nearer the real one than the gap without.", "r²SCAN+U can choose the wrong magnetic order, or give one to a crystal that really has none."], "caution": "The crystal's structure or ground state is in some doubt; see the notes after the results.", "structure": {"cell": {"a": 5.013, "c": 9.06}, "sites": [["Zn", "2b", 0, 0, 0], ["Co", "2c", "1/3", "2/3", 0.25], ["Pu", "2d", "2/3", "1/3", 0.25], ["O", "12i", 0.0153, 0.3532, 0.1326]], "relaxed_in": "r²SCAN+U (U = 2.3 eV on Co and 1 eV on Pu)", "starting_structure": "a calculated one from the Alexandria database"}, "values": {"mean_charges_e": {"Zn": 1.47, "Co": 1.5, "Pu": 2.74, "O": -0.95}, "mean_basin_volumes_Å3": {"Zn": 8.9, "Co": 7.1, "Pu": 12.9, "O": 11.6}}, "ground_state": {"method": "r²SCAN+U", "program": "our DFT code", "energy_above_hull_meV_per_atom": 213, "magnetic_order": "ferromagnetic", "kind_of_order_is_decided_in_this_method": false}, "notes_on_the_results": {"notes": ["The remaining notes are on the crystal's structure and ground state.", "The ground state's moments on plutonium are the spins alone, without the orbital moments that spin–orbit coupling brings. The real moments on plutonium, and their order, may be quite different, or they may vanish.", "The magnetic order is undecided, since the lowest states are too close to rank with confidence.", "The gap depends on the order: in r²SCAN+U and on the same k-points, another state, with opposed spins and no net moment, has a gap that is 0.09 eV wider."]}, "run_times": {"this_property": ["Our DFT code, r²SCAN+U single point with Bader charges (18 atoms, 256 k-points, spin-polarised): 44 s on 16 vCPUs (Intel Xeon)."]}}